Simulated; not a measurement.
{"formula": "Y4CuSe3", "space_group": "Cmmm", "property": "band gap", "method": {"name": "HSE06, without phonons or spin–orbit coupling", "program": "dft", "known_error": "In our tests HSE06 left no gap in two magnets that are measured to have one of about 1 eV or more."}, "notes": ["The calculation keeps the crystal's symmetry, so it could miss a gap that needs orbitals or charges to order, or atoms to pair."], "caution": "The crystal's structure or ground state is in some doubt; see the notes after the results.", "structure": {"cell": {"a": 8.32, "b": 11.569, "c": 3.98}, "sites": [["Y", "4g", 0.2639, 0, 0], ["Y", "4j", 0, 0.2574, 0.5], ["Cu", "2c", 0.5, 0, 0.5], ["Se", "2d", 0, 0, 0.5], ["Se", "4e", 0.25, 0.25, 0]], "relaxed_in": "r²SCAN", "starting_structure": "a calculated one from the Alexandria database"}, "values": {"band_gap_eV": 0.0}, "ground_state": {"method": "r²SCAN", "program": "dft", "energy_above_hull_meV_per_atom": 30, "band_gap_eV": 0.0, "magnetic_order": "ferromagnetic", "kind_of_order_is_decided_in_this_method": false}, "notes_on_the_results": {"notes": ["Neither spin has a gap at the Fermi level in HSE06.", "The remaining notes are on the crystal's structure and ground state.", "The magnetic order is undecided, since no order with opposed spins was tried. DFT often gives a metal weak moments that the real one lacks, so this one's may not be real."]}, "run_times": {"this_property": ["HSE06 single point with band energies (8 atoms, 105 k-points, bands at 14 k-points, spin-polarised): 73 s on 16 vCPUs (AMD EPYC).", "PBEsol+U single point (8 atoms, 12 k-points, spin-polarised): 9 s on 4 vCPUs (AMD EPYC).", "HSE06 single point (8 atoms, 105 k-points, spin-polarised): 73 s on 16 vCPUs (AMD EPYC).", "Together these used 40 vCPU-minutes."]}}